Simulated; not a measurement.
{"formula": "YbCo6Ge6", "space_group": "P6/mmm", "property": "altermagnetism and spin splitting", "method": {"name": "r²SCAN", "program": "dft", "known_error": "Its classing of a given order agreed with a second analysis for all 137 antiferromagnets in our tests, so it is as sure as the calculated order and structure."}, "notes": ["The values leave out spin–orbit coupling.", "The remaining notes are on the crystal's structure and ground state.", "r²SCAN binds trivalent Yb too weakly, by about 0.6 eV for each Yb atom beyond its usual error, and divalent YbCl₂ by 0.4, in our tests against measurement. It also puts Yb's filled 4f levels too high, which narrows the gap of a compound of divalent Yb or closes it. r²SCAN puts the magnetic metals Cr, Fe and Co too low in energy beside many of their compounds, so one that has been made can seem unstable, most of all where that element is among its competing phases.", "A non-collinear magnetic order, of which none was calculated, may be lower.", "r²SCAN can give a metal moments that are too large, or that the real one lacks, and can choose the wrong order."], "caution": "The crystal's structure or ground state is in some doubt; see the notes after the results.", "structure": {"cell": {"a": 5.063, "c": 7.847}, "sites": [["Yb", "1a", 0, 0, 0], ["Co", "6i", 0.5, 0, 0.2517], ["Ge", "2c", "1/3", "2/3", 0], ["Ge", "2d", "1/3", "2/3", 0.5], ["Ge", "2e", 0, 0, 0.3444]], "relaxed_in": "r²SCAN", "starting_structure": "a calculated one from the Materials Project"}, "values": {"is_altermagnet": false, "largest_spin_moment_within_a_sphere_μB": 1.07, "best_other_order_less_best_altermagnet_meV_per_magnetic_atom": -25}, "ground_state": {"method": "r²SCAN", "program": "dft", "energy_above_hull_meV_per_atom": 62, "magnetic_order": "antiferromagnetic"}, "notes_on_the_results": {"notes": ["In the calculated order, spins are opposed in 2/3 of the Co–Co pairs at 2.53 Å. The real crystal's pattern can be another.", "It isn't an altermagnet, since an inversion takes one spin's atoms to the other's, which makes the two spins' bands the same at every k-point. Of the orders that were searched, the best altermagnet lies 25 meV per Co higher. That compares the best order of each sort on the structure and k-points of the search's rougher runs, and so leaves out what each gains by relaxing.", "The remaining notes are on the crystal's structure and ground state.", "In its magnetic order, a distortion strains the crystal by up to 1.0% and shifts atoms by up to 0.01 Å, which is averaged out in the structure that is given.", "Spin–orbit coupling takes the ground state's density of states at the Fermi level from 0.50 to 0.71 per eV per atom. So large a change may come from a sharp peak, and is then unreliable."]}}